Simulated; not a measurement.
{"formula": "Ag2InGaO4", "space_group": "P-3m1", "property": "point defect", "of": {"defect": "O vacancy", "site": ["O", "2d", "1/3", "2/3", 0.4242]}, "method": {"name": "HSE06 supercell at one k-point, with the atoms held where r²SCAN left them after a search in PBEsol, and corrected for its size", "program": "VASP 6.6.1, with our DFT code for the band gap and the permittivities, and pydefect 0.10.1 for the correction", "known_error": "Seven anion vacancies' levels were 0.5 eV from measured ones on average."}, "notes": ["The remaining notes are on the crystal's structure and ground state.", "r²SCAN puts Cu's and Ag's filled d levels too high, so such a compound's gap is typically 0.8 to 1.5 eV too narrow, and can close."], "caution": "Some of these results are doubtful; see the notes after them.", "structure": {"cell": {"a": 3.129, "c": 12.581}, "sites": [["Ag", "2d", "1/3", "2/3", 0.2575], ["In", "1a", 0, 0, 0], ["Ga", "1b", 0, 0, 0.5], ["O", "2d", "1/3", "2/3", 0.0915], ["O", "2d", "1/3", "2/3", 0.4242]], "relaxed_in": "r²SCAN", "starting_structure": "a calculated one from the Open Quantum Materials Database"}, "values": {"host_band_gap_eV": 1.75, "stable_charges": [2, 1, 0], "further_charges_may_be_stable": true, "transition_levels": [{"charges": "+2/+1", "above_valence_band_eV": 0.84, "below_conduction_band_eV": 0.91}, {"charges": "+1/0", "above_valence_band_eV": 1.34, "below_conduction_band_eV": 0.41}]}, "ground_state": {"method": "r²SCAN", "program": "our DFT code", "energy_above_hull_meV_per_atom": 49, "magnetic_order": "none"}, "notes_on_the_results": {"notes": ["Charges from +2 to 0 were calculated, in a supercell of 96 atoms whose images lie 10.8 Å apart. There, at one mean-value k-point, away from Γ, VASP relaxed eight defect structures with PBEsol, and then, with r²SCAN, the best at each charge that the defect held. A relaxation stops, often at its first step in the second functional, once it is predicted to gain under 4 meV more in the first or 8 meV in the second, and that gain is counted. One that runs out of steps may have up to 50 meV left. The size correction (after Kumagai and Oba) uses a static permittivity of 7.8 to 11.2 by axis. Of two sites it is on the one that is lowest at a charge of +2, by 0.27 eV in PBEsol. Its other charges were started only there, and on another site its levels may differ.", "VASP then ran HSE06 on three of the defect's structures and on the perfect cell, with the atoms held. Those are the states that were stable in r²SCAN or might become so, and the hybrid hasn't tested any other charge. The valence-band top is the perfect cell's highest level, moved by r²SCAN's step from its k-point to the true top, and the gap of 1.8 eV is HSE06's by our DFT code.", "As the Fermi level rises through the gap, the defect's charge goes from +2 to +1, then 0. (+2/+1) lies 0.84 eV above the valence-band top and 0.91 eV below the conduction-band bottom. (+1/0) lies 1.34 eV above the valence-band top and 0.41 eV below the conduction-band bottom. No negative state was found to be stable in the gap.", "Counting from the valence-band top, the study from r²SCAN's energies, in the same gap, has (+2/+1) at 0.88 eV; (+1/0) at 1.27 eV. Not all of that study's levels are settled.", "At a charge of +2, its 3 nearest Ga (at first 2.04 Å away) move about 0.25 Å outwards, and its nearest Ag (at first 2.10 Å away) moves by under 0.05 Å on average. At a charge of +1, with one unpaired electron, its 3 nearest Ga (at first 2.04 Å away) move about 0.2 Å outwards, and its nearest Ag (at first 2.10 Å away) moves about 0.15 Å inwards. At a charge of 0, its 3 nearest Ga (at first 2.04 Å away) move about 0.1 Å outwards, and its nearest Ag (at first 2.10 Å away) moves about 0.35 Å inwards.", "No run was made at a negative charge, since the search stops where PBEsol shows no level of the defect's own for more electrons, so such a state isn't ruled out."]}, "run_times": {"this_property": ["Our DFT code, r²SCAN single point (8 atoms, 144 k-points): 5 s on 4 vCPUs (Intel Xeon 6975P-C).", "Our DFT code, HSE06 single point with band energies (8 atoms, 225 k-points, bands at 2 k-points): 49 s on 16 vCPUs (AMD EPYC).", "Our DFT code, r²SCAN single point with band energies (8 atoms, 225 k-points, bands at 4 k-points): 5 s on 4 vCPUs (Intel Xeon).", "Our DFT code, r²SCAN DFPT Γ-point phonons, permittivity and Born charges with their ground state (8 atoms, 225 k-points, further k-points of its own for the field's response): 2.6 min on 4 vCPUs (Intel Xeon Platinum 8488C).", "pydefect, finite-size charge corrections, 9 runs: 2 to 3 s each on 4 vCPUs, summing to 24 s.", "Its runs, timed or not, include those on the perfect crystal, and the semilocal search for the defect's structures."]}}